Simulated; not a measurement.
{"formula": "AgMgAlF6", "space_group": "P-31c", "property": "surface energy and band edges", "of": {"face": "(1 0 -1 0)", "termination": "Mg (out of MgAl), with 2 F at 0.24 Å, 2 F at 1.34 Å, Al (out of MgAl) at 1.47 Å and 2 F at 2.83 Å beneath it as cut"}, "method": {"name": "r²SCAN on a slab, with HSE06 for the band edges that are marked so", "program": "dft", "known_error": "In our tests on ten faces, ionisation energies were on average 0.4 eV off in HSE06 and 0.8 in r²SCAN, and up to 1.1 and 1.7 too low (MgO), and seven faces' affinities 0.3 and 0.4 eV off on average, and up to 0.9 and 1.2; the surface energy is untested."}, "notes": ["The band edges are the crystal's own, and leave out the face's states in the gap.", "The cut isn't flat, but goes round some atoms.", "The cut breaks 7.6 Ag–F (2.47 Å) and 7.6 Mg–F (1.99 Å) bonds per nm², for the two new faces together.", "The slab is bare and stoichiometric. A learned potential (PET-OMat) chose its cut and starting positions, from which r²SCAN relaxed it, with its middle held. A reconstruction may have been missed.", "The remaining notes are on the crystal's structure and ground state.", "r²SCAN puts Cu's and Ag's filled d levels too high, so such a compound's gap is typically 1 to 2 eV too narrow, and can close."], "values": {"surface_energy_J_per_m2": 0.75, "ionisation_energy_eV": 5.06, "electron_affinity_eV": 1.52, "ionisation_energy_hse06_eV": 6.18, "electron_affinity_hse06_eV": 1.05, "gap_at_face_eV": 3.27, "empty_surface_states_below_conduction_bottom_eV": 0.27, "tensile_surface_stress_averaged_over_directions_N_per_m": -0.2, "outer_atoms_move_out_from_slab_middle_A": {"Mg": -0.41}}, "structure": {"cell": {"a": 5.102, "c": 10.316}, "sites": [["Ag", "2b", 0, 0, 0], ["Mg", "2c", "1/3", "2/3", 0.25], ["Al", "2d", "2/3", "1/3", 0.25], ["F", "12i", 0.0253, 0.3874, 0.6517]], "relaxed_in": "r²SCAN", "starting_structure": "a calculated one from the Alexandria database", "slab": {"atoms": 90, "thickness_A": 22.1, "surface_cell": {"a": 5.1, "b": 10.32, "gamma": 90.0}}}, "ground_state": {"method": "r²SCAN", "program": "dft", "energy_above_hull_meV_per_atom": 39, "magnetic_order": "none"}, "notes_on_the_results": {"notes": ["Another cut of this face gives 0.84 J/m²."]}, "run_times": {"this_property": ["The learned potential PET-OMat, first guess at the structure, which DFT may not use (18 atoms): 8 s on 4 vCPUs (AMD EPYC).", "The learned potential PET-OMat, screening and relaxations of candidate slabs, 4 runs: from 2.6 min (at most 128 atoms, 1 face) to 7.3 min (at most 128 atoms, 13 faces) on 16 vCPUs, summing to 18 min.", "r²SCAN relaxation in a fixed cell, 8 runs (cell with vacuum): from 33 s (54 atoms, 8 k-points, 6 steps) to 3.0 min (180 atoms, 4 k-points, 7 steps) on 16 vCPUs (Intel Xeon), summing to 10 min.", "r²SCAN single point, 12 runs: from 10 s (36 atoms, 36 k-points) to 73 s (180 atoms, 4 k-points, cell with vacuum) on 16 vCPUs, summing to 6.5 min.", "r²SCAN single point, 4 runs: from 15 s (18 atoms, 64 k-points) to 36 s (36 atoms, 24 k-points) on 4 vCPUs (Intel Xeon), summing to 97 s.", "r²SCAN single point with band energies, 4 runs (cell with vacuum): from 57 s (72 atoms, 12 k-points, bands at 29 k-points) to 4.0 min (180 atoms, 4 k-points, bands at 14 k-points) on 16 vCPUs (Intel Xeon), summing to 9.3 min.", "r²SCAN single point with band energies (18 atoms, 32 k-points, bands at 1 k-point): 8 s on 4 vCPUs (Intel Xeon).", "HSE06 single point with band energies (18 atoms, 32 k-points, bands at 2 k-points): 17 s on 16 vCPUs (AMD EPYC).", "HSE06 single point, 4 runs (cell with vacuum): from 40 s (54 atoms, 6 k-points) to 4.8 min (108 atoms, 4 k-points) on 16 vCPUs, summing to 7.7 min.", "Together these used 14 vCPU-hours.", "These runs were for 4 cuts of its faces together."]}}